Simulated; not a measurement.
{"material": "P4/mbm Hf₃Ge₂(100) on Pm-3m Cu₃Au(110)", "family": "joints between two conductors", "design": {"substrate": "Cu3Au", "film": "Hf3Ge2", "fit": 1}, "method": "One abrupt interface between two stoichiometric slabs in vacuum, at 0 K, with the film strained to the substrate. Each crystal was relaxed beforehand in r²SCAN+rVV10 in VASP. The learned potential PET-MAD ranked its faces and endings, and with D3 chose the arrangement, and but for a ferromagnet set the film's thinning and inner displacements and each slab's far face, which DFT holds as they are. r²SCAN+rVV10 in our DFT code (PAW, 480 eV, dipole correction) relaxed up to 6 Å on each side of the interface, and the same atoms of each slab alone, for up to three pairs of endings. The values are those of the pair with the highest work of separation less what its two cuts cost in the potential.", "check_against_measurements": {"summary": "The works were compared with published values for 30 pairs. The 6 pairs of solid elements, whose values rest on estimated surface energies, were 0.27 J/m² off (root mean square), but the 24 of a metal on a carbide, nitride or boride, mostly measured as liquid drops and then raised by 28% (the median by which the solid metals' calculated surface energies exceed their liquids' measured surface tensions), were 1.3 J/m² too high on average, and their differences hardly beat predicting none (1.15 against 1.26 J/m²). The work functions of 41 faces, nearly all of elements, were 0.31 eV off, and 0.11 eV too low on average. Works between other compounds, and the distance, are unchecked. About a fifth of the library was added after this comparison: most of its magnets, ordered alloys and semimetals, every crystal of over 24 atoms, and those with Pr, Nd or a noble gas.", "properties": {"work of separation": {"bar": "missed, with an error in a change of 1.18 J/m², against a bar of 0.45 and 1.44 for predicting no change", "least_change_taken_as_resolved": "1.45 J/m²"}, "contact potential": {"bar": "missed, with an error in a change of 0.41 eV, against a bar of 0.30 and 0.82 for predicting no change", "least_change_taken_as_resolved": "0.45 eV"}}}, "known_limit": "Where a line on other endings gives only their values, their warnings weren't printed. Such an ending may have a field, charge in its bands, next to no gap or rearranged atoms, as about half of those in a test of junctions did.", "warnings": ["Nothing tests whether the two crystals would react, or whether this interface could be grown. Other faces, endings or oxygen contents can give very different values."], "substrate": {"formula": "Cu3Au", "space_group": "Pm-3m", "lattice_lengths_A": [3.726, 3.726, 3.726], "face": "(110)", "cells_in_the_ending": 1, "outer_planes_before_relaxing": "CuAu, Cu₂ at 1.3 Å, CuAu at 2.6 Å", "bare_work_function_eV": 4.78}, "film": {"formula": "Hf3Ge2", "space_group": "P4/mbm", "lattice_lengths_A": [7.088, 7.088, 3.684], "face": "(100)", "cells_in_the_ending": 1, "outer_planes_before_relaxing": "Hf, HfGe at 1.1 Å, HfGe at 2.5 Å", "bare_work_function_eV": 3.41}, "fit": "3 cells of Hf₃Ge₂(100) on 4 of Cu₃Au(110), with [001] along [001], in 78.5 Å² and 140 atoms; the film is strained by +1.1% and −0.9% in the plane and +0.0% along its normal", "values": {"work_of_separation_J_per_m2": 3.28, "shortest_distance_across_A": 2.55, "contact_potential_eV": -1.37}, "standard_errors": {"work_of_separation_J_per_m2": 0.03, "contact_potential_eV": 0.16, "shortest_distance_across_A": 0.04}, "definitions": {"work_of_separation_J_per_m2": "The energy to part the interface into two relaxed slabs, with the film still strained.", "shortest_distance_across_A": "The shortest distance between an atom of the substrate and one of the film.", "contact_potential_eV": "The film's work function less the substrate's, on the bare faces that join.", "standard_errors": "Rough allowances for tied endings, a field in a slab or charge in r²SCAN's bands. They aren't statistical, and leave out the method's own error."}, "search": ["the learned potential PET-MAD, with D3's dispersion, relaxed 32 placings of 4 pairs of endings, and has a work of separation of 3.52 J/m² for this one", "Cu₃Au ends, before relaxing and in one cell of its face, in CuAu, Cu₂ at 1.3 Å, CuAu at 2.6 Å", "Hf₃Ge₂ ends, before relaxing and in one cell of its face, in Hf, HfGe at 1.1 Å, HfGe at 2.5 Å"], "other_endings": ["in the same DFT with Cu₃Au ending in Cu₂, CuAu at 1.3 Å, Cu₂ at 2.6 Å, which ranks 0.06 J/m² behind: contact potential −1.06 eV and work of separation 3.23 J/m²", "in the same DFT with Cu₃Au ending in Cu₂, CuAu at 1.3 Å, Cu₂ at 2.6 Å and Hf₃Ge₂ ending in HfGe, HfGe at 1.6 Å, Hf at 2.6 Å, which ranks 0.80 J/m² behind: contact potential −0.32 eV and work of separation 2.50 J/m²", "another pair of endings ties with the first, in this ranking or in the potential's alone, so its values could have come first"], "bonding": "shortest distance across 2.55 Å (Hf–Cu, the film's atom first); contacts within 1.17 times their covalent radii and 0.7 Å of both atoms' shortest: Hf–Cu 16.6 per nm² at 2.55–3.27 Å, Ge–Cu 5.1 per nm² at 2.58–2.86 Å, Hf–Au 8.9 per nm² at 2.65–3.07 Å, Ge–Au 2.5 per nm² at 2.68 Å", "structure": {"cell_A": [[3.726, 0.0, 0.0], [0.0, 21.077, 0.0], [0.0, 0.0, 40.32]], "symbols": "Cu Cu Cu Au Cu Cu Cu Au Cu Cu Cu Au Cu Cu Cu Au Cu Cu Cu Au Cu Cu Cu Au Cu Cu Cu Au Cu Cu Cu Au Cu Cu Cu Au Cu Cu Cu Au Cu Cu Cu Au Cu Cu Cu Au Cu Cu Cu Au Cu Cu Cu Au Cu Cu Cu Au Cu Cu Cu Au Cu Cu Cu Au Cu Cu Cu Au Cu Cu Cu Au Cu Cu Cu Au Ge Hf Hf Ge Hf Ge Hf Hf Ge Hf Ge Hf Hf Ge Hf Ge Hf Hf Ge Hf Ge Hf Hf Ge Hf Ge Hf Hf Ge Hf Ge Hf Hf Ge Hf Ge Hf Hf Ge Hf Ge Hf Hf Ge Hf Ge Hf Hf Ge Hf Ge Hf Hf Ge Hf Ge Hf Hf Ge Hf", "substrate_atoms": 80, "positions_from_the_learned_potential_A": [[1.86, 3.85, 7.08], [1.86, 1.42, 7.08], [3.73, 2.63, 8.16], [0.0, 21.08, 8.11], [1.86, 1.3, 9.54], [1.86, 3.97, 9.54], [3.72, 21.08, 10.8], [0.0, 2.63, 10.82], [1.86, 3.95, 12.12], [1.86, 1.32, 12.12], [0.0, 2.63, 13.44], [0.0, 0.0, 13.44], [1.86, 1.37, 14.76], [1.86, 3.94, 14.8], [0.0, 0.04, 16.03], [3.73, 2.68, 16.21], [1.86, 3.98, 17.6], [1.86, 1.33, 17.39], [3.72, 2.86, 19.19], [3.72, 20.93, 18.6], [1.86, 9.12, 7.08], [1.86, 6.69, 7.08], [3.73, 7.9, 8.16], [0.0, 5.27, 8.11], [1.86, 6.57, 9.54], [1.86, 9.24, 9.54], [3.72, 5.27, 10.8], [0.0, 7.9, 10.82], [1.86, 9.22, 12.12], [1.86, 6.59, 12.12], [0.0, 7.9, 13.44], [0.0, 5.27, 13.44], [1.86, 6.56, 14.7], [1.86, 9.27, 14.74], [3.72, 5.26, 16.1], [3.72, 7.92, 15.9], [1.86, 9.32, 17.37], [1.86, 6.59, 17.27], [3.72, 8.0, 18.31], [3.72, 5.51, 18.77], [1.86, 14.39, 7.08], [1.86, 11.96, 7.08], [3.73, 13.17, 8.16], [0.0, 10.54, 8.11], [1.86, 11.84, 9.54], [1.86, 14.51, 9.54], [3.72, 10.54, 10.8], [0.0, 13.17, 10.82], [1.86, 14.49, 12.12], [1.86, 11.86, 12.12], [0.0, 13.17, 13.44], [0.0, 10.54, 13.44], [1.86, 11.82, 14.8], [1.86, 14.45, 14.72], [3.72, 10.55, 16.21], [3.72, 13.13, 16.08], [1.86, 14.49, 17.31], [1.86, 11.81, 17.55], [0.0, 13.14, 18.7], [3.72, 10.44, 19.09], [1.86, 19.66, 7.08], [1.86, 17.23, 7.08], [3.73, 18.44, 8.16], [0.0, 15.81, 8.11], [1.86, 17.1, 9.54], [1.86, 19.78, 9.54], [3.72, 15.81, 10.8], [0.0, 18.44, 10.82], [1.86, 19.76, 12.12], [1.86, 17.13, 12.12], [0.0, 18.44, 13.44], [0.0, 15.81, 13.44], [1.86, 17.13, 14.72], [1.86, 19.76, 14.72], [3.72, 15.79, 16.03], [0.0, 18.44, 16.05], [1.86, 19.74, 17.28], [1.86, 17.15, 17.29], [0.01, 18.38, 18.79], [3.72, 15.9, 18.6], [1.86, 5.2, 33.24], [3.72, 3.34, 32.81], [3.72, 6.61, 31.85], [1.86, 1.74, 31.66], [1.86, 4.35, 30.59], [1.86, 6.96, 29.73], [3.72, 2.04, 29.47], [3.72, 5.56, 28.31], [1.86, 3.44, 28.03], [1.86, 7.87, 27.1], [1.86, 5.26, 26.18], [3.72, 3.15, 25.89], [3.72, 6.66, 24.8], [1.86, 1.75, 24.49], [1.86, 4.34, 23.58], [1.86, 6.97, 22.68], [3.72, 2.1, 22.38], [3.72, 5.54, 21.44], [1.86, 3.55, 20.85], [1.86, 7.85, 20.04], [1.86, 19.25, 33.24], [3.72, 17.39, 32.81], [3.72, 20.66, 31.85], [1.86, 15.79, 31.66], [1.86, 18.4, 30.59], [1.86, 21.01, 29.73], [3.72, 16.1, 29.47], [3.72, 19.61, 28.31], [1.86, 17.49, 28.03], [1.86, 0.84, 27.1], [1.86, 19.32, 26.18], [3.72, 17.2, 25.89], [3.72, 20.71, 24.77], [1.86, 15.83, 24.44], [1.86, 18.39, 23.51], [1.86, 21.01, 22.66], [3.72, 16.1, 22.24], [3.72, 19.6, 21.28], [1.86, 17.57, 20.72], [1.86, 0.94, 20.15], [1.86, 12.22, 33.24], [3.72, 10.36, 32.81], [3.72, 13.63, 31.85], [1.86, 8.76, 31.66], [1.86, 11.38, 30.59], [1.86, 13.99, 29.73], [3.72, 9.07, 29.47], [3.72, 12.59, 28.31], [1.86, 10.47, 28.03], [1.86, 14.89, 27.1], [1.86, 12.29, 26.18], [3.72, 10.18, 25.89], [3.72, 13.71, 24.8], [1.86, 8.78, 24.5], [1.86, 11.36, 23.61], [1.86, 13.96, 22.7], [3.72, 9.06, 22.38], [3.72, 12.49, 21.4], [1.86, 10.5, 20.99], [1.86, 14.61, 20.07]], "relaxed_positions_A": [[1.86, 3.85, 7.08], [1.86, 1.42, 7.08], [3.73, 2.63, 8.16], [0.0, 21.08, 8.11], [1.86, 1.3, 9.54], [1.86, 3.97, 9.54], [3.72, 21.08, 10.8], [0.0, 2.63, 10.82], [1.86, 3.95, 12.12], [1.86, 1.32, 12.12], [0.0, 2.63, 13.44], [0.0, 0.0, 13.44], [1.86, 1.38, 14.77], [1.86, 3.94, 14.82], [-0.0, 0.03, 16.03], [3.73, 2.68, 16.23], [1.86, 3.96, 17.62], [1.86, 1.32, 17.39], [3.72, 2.84, 19.25], [3.72, 20.94, 18.6], [1.86, 9.12, 7.08], [1.86, 6.69, 7.08], [3.73, 7.9, 8.16], [0.0, 5.27, 8.11], [1.86, 6.57, 9.54], [1.86, 9.24, 9.54], [3.72, 5.27, 10.8], [0.0, 7.9, 10.82], [1.86, 9.22, 12.12], [1.86, 6.59, 12.12], [0.0, 7.9, 13.44], [0.0, 5.27, 13.44], [1.86, 6.55, 14.72], [1.86, 9.29, 14.75], [3.73, 5.25, 16.09], [3.73, 7.94, 15.9], [1.86, 9.3, 17.39], [1.86, 6.6, 17.25], [3.72, 7.96, 18.32], [3.73, 5.49, 18.74], [1.86, 14.39, 7.08], [1.86, 11.96, 7.08], [3.73, 13.17, 8.16], [0.0, 10.54, 8.11], [1.86, 11.84, 9.54], [1.86, 14.51, 9.54], [3.72, 10.54, 10.8], [0.0, 13.17, 10.82], [1.86, 14.49, 12.12], [1.86, 11.86, 12.12], [0.0, 13.17, 13.44], [0.0, 10.54, 13.44], [1.86, 11.84, 14.81], [1.86, 14.45, 14.73], [3.72, 10.55, 16.23], [3.73, 13.13, 16.1], [1.86, 14.51, 17.31], [1.86, 11.83, 17.61], [-0.0, 13.15, 18.7], [3.72, 10.42, 19.08], [1.86, 19.66, 7.08], [1.86, 17.23, 7.08], [3.73, 18.44, 8.16], [0.0, 15.81, 8.11], [1.86, 17.1, 9.54], [1.86, 19.78, 9.54], [3.72, 15.81, 10.8], [0.0, 18.44, 10.82], [1.86, 19.76, 12.12], [1.86, 17.13, 12.12], [0.0, 18.44, 13.44], [0.0, 15.81, 13.44], [1.86, 17.12, 14.72], [1.86, 19.77, 14.74], [3.73, 15.8, 16.04], [-0.0, 18.44, 16.04], [1.86, 19.7, 17.31], [1.86, 17.14, 17.3], [0.01, 18.4, 18.79], [3.72, 15.91, 18.65], [1.86, 5.18, 33.3], [3.72, 3.32, 32.87], [3.72, 6.59, 31.91], [1.86, 1.72, 31.72], [1.86, 4.33, 30.65], [1.86, 6.94, 29.8], [3.72, 2.02, 29.53], [3.72, 5.54, 28.37], [1.86, 3.42, 28.09], [1.86, 7.85, 27.16], [1.86, 5.24, 26.24], [3.72, 3.13, 25.95], [3.72, 6.64, 24.83], [1.86, 1.74, 24.55], [1.86, 4.33, 23.62], [1.86, 6.94, 22.69], [3.72, 2.05, 22.43], [3.72, 5.5, 21.4], [1.86, 3.48, 20.92], [1.86, 7.82, 20.06], [1.86, 19.23, 33.3], [3.72, 17.37, 32.87], [3.72, 20.64, 31.91], [1.86, 15.77, 31.72], [1.86, 18.38, 30.65], [1.86, 20.99, 29.8], [3.72, 16.08, 29.53], [3.72, 19.59, 28.37], [1.86, 17.47, 28.09], [1.86, 0.82, 27.16], [1.86, 19.29, 26.24], [3.72, 17.18, 25.95], [3.72, 20.68, 24.82], [1.86, 15.8, 24.49], [1.86, 18.38, 23.58], [1.86, 20.99, 22.69], [3.72, 16.08, 22.26], [3.72, 19.58, 21.28], [1.86, 17.57, 20.78], [1.86, 0.9, 20.18], [1.86, 12.2, 33.3], [3.72, 10.34, 32.87], [3.72, 13.61, 31.91], [1.86, 8.74, 31.72], [1.86, 11.36, 30.65], [1.86, 13.97, 29.8], [3.72, 9.05, 29.53], [3.72, 12.57, 28.37], [1.86, 10.45, 28.09], [1.86, 14.87, 27.16], [1.86, 12.27, 26.24], [3.72, 10.16, 25.95], [3.72, 13.68, 24.83], [1.86, 8.76, 24.54], [1.86, 11.35, 23.64], [1.86, 13.95, 22.71], [3.72, 9.03, 22.4], [3.72, 12.46, 21.37], [1.86, 10.47, 21.01], [1.86, 14.58, 20.08]], "largest_force_eV_per_A": 0.023}, "run_times": ["structure search with the learned potential PET-MAD and D3 (140 atoms): 335 s on 16 vCPUs (AMD EPYC).", "r²SCAN+rVV10 relaxation of a slab in our DFT code, 7 runs (60 to 140 atoms): 146 to 1,809 s each on 16 vCPUs (AMD EPYC, Intel Xeon).", "r²SCAN+rVV10 single point of a slab in our DFT code, 3 runs (140 atoms): 326 to 566 s each on 60 vCPUs (AMD EPYC).", "r²SCAN+rVV10 single point of a slab in our DFT code, 4 runs (60 to 80 atoms): 152 to 190 s each on 16 vCPUs (AMD EPYC)."]}